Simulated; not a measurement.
{"formula": "La2Rh4Sb3Te", "space_group": "P-4m2", "property": "Bader charges", "method": {"name": "r²SCAN, with Bader's analysis of the density", "program": "our DFT code", "known_error": "In our tests on over 100 crystals, our DFT code's and VASP's mean charges of an element differed by 0.01 e in the median, and by about 0.3 e at most, in perchlorates, where our DFT code's match a calculation with all the electrons."}, "notes": ["Sites are numbered by element in the order of the structure's list, and are given only where an element's atoms differ by 0.05 e or more.", "A Bader charge is not an oxidation state: in a salt it's usually smaller, and in an alloy it also counts how the atoms share the space.", "Our own script averages the atoms' charges, and gives any maximum of the density on a bond between two like atoms of a non-metal or metalloid to those atoms.", "Electrons between the atoms, as in an electride, count as an atom's unless the density has a maximum there.", "The values leave out spin–orbit coupling.", "The remaining notes are on the crystal's structure and ground state.", "The magnetic orders were compared without spin–orbit coupling, which is strong on Rh, and can change which is lowest."], "caution": "The crystal's structure or ground state is in some doubt; see the notes after the results.", "structure": {"cell": {"a": 4.606, "c": 10.361}, "sites": [["La", "2g", 0, 0.5, 0.2444], ["Rh", "1a", 0, 0, 0], ["Rh", "1b", 0.5, 0.5, 0], ["Rh", "2g", 0, 0.5, 0.6188], ["Sb", "1c", 0.5, 0.5, 0.5], ["Sb", "2g", 0, 0.5, 0.8693], ["Te", "1d", 0, 0, 0.5]], "relaxed_in": "r²SCAN", "starting_structure": "a calculated one from the Alexandria database"}, "values": {"mean_charges_e": {"La": 1.6, "Rh": -0.76, "Sb": -0.01, "Te": -0.11}, "charges_of_unlike_sites_e": {"Rh1": -0.7, "Rh2": -0.69, "Rh3": -0.83, "Sb1": 0.12, "Sb2": -0.08}, "mean_basin_volumes_Å3": {"La": 22.6, "Rh": 20.8, "Sb": 22.8, "Te": 23.1}}, "ground_state": {"method": "r²SCAN", "program": "our DFT code", "energy_above_hull_meV_per_atom": 83, "magnetic_order": "antiferromagnetic", "kind_of_order_is_decided_in_this_method": false}, "notes_on_the_results": {"notes": ["The remaining notes are on the crystal's structure and ground state.", "The magnetic order is undecided, since the lowest states are too close to rank with confidence. DFT often gives a metal weak moments that the real one lacks, so this one's may not be real."]}, "run_times": {"this_property": ["Our DFT code, r²SCAN single point with Bader charges (20 atoms, 256 k-points, spin-polarised): 82 s on 16 vCPUs (AMD EPYC)."]}}